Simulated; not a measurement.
{"formula": "IrV2Te6", "space_group": "C2/m", "property": "relaxed structure and formation energy", "method": {"name": "r²SCAN", "program": "dft", "known_error": "On magnetic metals in our tests, it missed measured formation enthalpies by 0.08 eV per atom and volumes by 2% on average. Its competing phases and elements may have used any of our builds. Put on one zero, their energies agreed within 0.13 meV per atom in nine of ten, but about one magnetic run in fifty ended in another state."}, "notes": ["A learned potential took the relaxation's first steps, and DFT finished it. No distortion of lower symmetry was looked for, except any that an order of spins or orbitals brings, so the crystal may be unstable against one.", "The values with spin–orbit coupling rest on a further run, with no atom moved and the spins started along c. All the others leave it out.", "The hull is built from a list of measured and predicted phases of these elements, in the same method. Most of those were relaxed by a learned potential and then loosely by DFT, which in a few left the potential's cell as it was.", "In our tests the cohesive energies of 22 transition metals missed by 0.4 eV per atom on average, and a compound carries its elements' errors in proportion.", "The states at the Fermi level are averaged over about 0.1 eV.", "A label such as Te1 counts that element's sites, in the structure's order.", "The formation energy is relative to fcc Ir, bcc V and trigonal Te.", "Our list of phases has no other structure of this formula, so none was compared.", "r²SCAN can give a metal moments that are too large, or that the real one lacks, and can choose the wrong order."], "values": {"formation_energy_eV_per_atom": -0.377, "energy_above_hull_meV_per_atom": 98, "cohesive_energy_eV_per_atom": 3.72, "band_gap_eV": 0.0, "states_at_fermi_level_per_eV_per_atom": 0.22, "unenhanced_sommerfeld_coefficient_mJ_per_K2_per_mol_of_atoms": 0.51, "density_g_per_cm3": 7.85, "volume_Å3_per_atom": 24.92, "magnetic_order": "antiferromagnetic", "kind_of_order_is_decided_in_this_method": true, "net_moment_μB_per_formula_unit": 0.0, "formation_energy_with_spin_orbit_eV_per_atom": -0.371, "band_gap_with_spin_orbit_eV": 0.0, "states_at_fermi_level_with_spin_orbit_per_eV_per_atom": 0.22, "dimensions_of_bonding": 3, "is_polar": false, "nearest_neighbours_Å": {"Ir–Te": 2.66, "V–Te": 2.69}, "neighbours": {"Ir": "6 Te (2 at 2.66 and 4 at 2.70 Å) [IrTe₆ octahedron, angles 84 to 96°]", "V": "6 Te at 2.69 to 2.77 Å [VTe₆ octahedron, angles 84 to 97°]", "Te1": "1 Ir at 2.66 Å, 2 V at 2.69 Å and 1 Te at 3.23 Å", "Te2": "3 V (2 at 2.71 and 1 at 2.72 Å) and 1 Te at 3.23 Å", "Te3": "2 Ir at 2.70 Å, 1 V at 2.77 Å and 1 Te at 3.10 Å"}, "shortest_distances_of_other_pairs_Å": {"V–V": 3.76}, "lowest_mixture_of_other_formulas": [{"formula": "VTe2", "space_group": "Pa-3", "share_of_atoms": 0.667, "formation_energy_eV_per_atom": -0.54, "structure_is_by_analogy": true}, {"formula": "IrTe2", "space_group": "Pnma", "share_of_atoms": 0.333, "formation_energy_eV_per_atom": -0.346, "structure_is_from": "the Materials Project"}], "energy_above_that_mixture_meV_per_atom": 98}, "structure": {"cell": {"a": 19.726, "b": 4.029, "c": 5.644, "beta": 90.32}, "sites": [["Ir", "2a", 0, 0, 0], ["V", "4i", 0.3304, 0, 0.4902], ["Te", "4i", 0.1168, 0, 0.7666], ["Te", "4i", 0.2143, 0, 0.2287], ["Te", "4i", 0.4545, 0, 0.7229]], "relaxed_in": "r²SCAN", "before_relaxation": {"source": "a calculated one from the Open Quantum Materials Database", "space_group": "C2/m", "cell": {"a": 19.503, "b": 4.023, "c": 5.656, "beta": 90.13}, "sites": [["Ir", "2a", 0, 0, 0], ["V", "4i", 0.3277, 0, 0.4949], ["Te", "4i", 0.1176, 0, 0.7589], ["Te", "4i", 0.2145, 0, 0.2221], ["Te", "4i", 0.4525, 0, 0.7237]]}}, "notes_on_the_results": {"notes": ["Through its 6 Te, Ir shares edges with 2 Ir, and corners with 8 V. Through its 6 Te, V shares edges with 4 V, and corners with 4 Ir.", "The IrTe₂ in the mixture lies 37 meV per atom below a measured form, which is in space group P-3m1 (COD 9009106).", "Its electrons could fill whole bands, but these overlap the next by at least 0.71 eV."]}, "run_times": {"relaxation_and_ground_state": ["The learned potential PET-OMat, first guess at the structure, which DFT may not use (9 atoms): 12 s on 4 vCPUs (AMD EPYC).", "r²SCAN single point, 2 runs (9 atoms): 13 s (48 k-points, spin-polarised) and 14 s (160 k-points, light settings) on 4 vCPUs (AMD EPYC).", "r²SCAN single point, 15 runs (spin-polarised): from 7 s (9 atoms, 160 k-points, light settings) to 40 s (18 atoms, 200 k-points) on 16 vCPUs (AMD EPYC), summing to 5.3 min.", "r²SCAN relaxation (9 atoms, 200 k-points, spin-polarised, 7 steps): 32 s on 16 vCPUs (AMD EPYC).", "r²SCAN single point with band energies (18 atoms, 200 k-points, bands at 157 k-points, spin-polarised): 2.1 min on 16 vCPUs (AMD EPYC).", "r²SCAN single point with density of states (18 atoms, 50 k-points, 400-point k-mesh for the density of states, spin-polarised): 48 s on 16 vCPUs (AMD EPYC).", "r²SCAN+SOC single point with density of states (18 atoms, 50 k-points, 400-point k-mesh for the density of states): 2.4 min on 16 vCPUs (AMD EPYC).", "Together these used 3.0 vCPU-hours."]}}